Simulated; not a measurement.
{"material": "amorphous Sc₀.₆Sr₀.₄O₀.₇₉N₀.₃₄ on 4H-SiC", "family": "amorphous insulators on GaN and silicon carbide", "design": {"channel": "4H-SiC", "host": "Sc", "guest": "Sr", "share": 0.4, "nitrogen": 0.3}, "what": "one cell of amorphous Sc₀.₆Sr₀.₄O₀.₇₉N₀.₃₄", "formula": "Sc30Sr20N16O41", "method": "Quenched from the melt with the learned potential PET-MAD, which also gave the vibrations, and relaxed with its cell in r²SCAN (our DFT code). The gap with vibrations is from one snapshot, so its difference from the gap at rest is noisy. A gap is at Γ. It passes over one filled level for every 20 anions, and up to as many empty ones that are spread over fewer than ten atoms. The optical permittivity is from r²SCAN in VASP.", "check_against_measurements": {"summary": "Barriers for holes were compared with 18 photoemission values from three groups, mostly of simple oxides on GaN. A change of insulator within one group's values was 0.63 eV off, against 1.03 eV for predicting no change, but among the metal oxides alone it was hardly better than predicting no change. Barriers for electrons failed the same check (1.6 eV off, no better than no change), and oxynitrides, the interface's own dipole and the other properties are unchecked.", "properties": {"barrier for holes": {"bar": "missed, with an error in a change of 0.63 eV, where 0.5 was allowed and predicting no change gives 1.03", "least_change_taken_as_resolved": "0.65 eV"}}, "failed": {"barrier for electrons": "an error in a change of 1.63 eV, against a bar of 0.50 and 1.60 for predicting no change"}}, "known_limit": "Against 12 measured cases on GaN and SiC, ten of this method's conduction edges were within about 0.8 eV, as often high as low. MgO's was about 3 eV too low, and that of an oxide of Al and Ti 1.5 eV too high. So a change in the barrier for electrons between insulators was no better than predicting none.", "caveats": ["By our own rule, a cell is partly crystallised if its cations' strongest Bragg peak is over half a perfect crystal's. Glassy ones have 0.15 to 0.4 of it, and some lie between.", "The hybrid's gaps of these glasses can miss those of real films by about 2 eV either way. Silica's is 9.9 eV against a measured 8.9 (Afanas'ev and Stesmans, 2000), and MgO's barriers on GaN are 2.3 eV for holes and 0.1 for electrons, against a measured 1.2 and 2.8 (Supardan and colleagues, 2019)."], "quench_ps": 13.8, "partly_crystallised": false, "gap_ev": {"r2scan": 2.214, "hse06": 2.943, "dielectric_dependent_pbe0": 3.722, "dielectric_dependent_pbe0_with_vibrations": 3.502}, "cations": {"Sc": {"anions_around": 4.667, "median_bond_angstrom": 2.069}, "Sr": {"anions_around": 5.6, "median_bond_angstrom": 2.551}}, "largest_force_left_ev_angstrom": 0.043, "structure_from_learned_potential": {"lattice_angstrom": [[12.19, 0.0, 0.0], [0.0, 12.19, 0.0], [0.0, 0.0, 12.19]], "sites_fractional": [["Sc", 0.725, 0.3868, 0.6025], ["Sc", 0.9123, 0.5853, 0.6095], ["Sc", 0.5553, 0.8071, 0.2769], ["Sr", 0.9909, 0.8786, 0.8721], ["O", 0.9535, 0.1759, 0.666], ["Sr", 0.3892, 0.9148, 0.6807], ["Sr", 0.7072, 0.6815, 0.1036], ["Sc", 0.3793, 0.7197, 0.4727], ["N", 0.3207, 0.4727, 0.6343], ["Sr", 0.2917, 0.4784, 0.3008], ["Sr", 0.0353, 0.3207, 0.7776], ["Sr", 0.4499, 0.5126, 0.0593], ["O", 0.6622, 0.2361, 0.8486], ["Sr", 0.4614, 0.9865, 0.044], ["N", 0.8524, 0.0613, 0.1785], ["O", 0.8745, 0.6493, 0.2304], ["O", 0.44, 0.5694, 0.4323], ["O", 0.7062, 0.4955, 0.217], ["O", 0.8137, 0.7178, 0.584], ["Sc", 0.7779, 0.9398, 0.0734], ["Sr", 0.1245, 0.0696, 0.6231], ["Sc", 0.1779, 0.5458, 0.5857], ["N", 0.5914, 0.445, 0.6805], ["N", 0.1168, 0.9265, 0.2604], ["O", 0.5417, 0.1625, 0.1126], ["Sr", 0.7942, 0.1171, 0.7724], ["Sc", 0.1504, 0.1512, 0.3453], ["Sc", 0.6515, 0.0892, 0.2246], ["O", 0.2989, 0.8679, 0.067], ["Sc", 0.2584, 0.9283, 0.3596], ["Sc", 0.8198, 0.7019, 0.3793], ["N", 0.053, 0.6398, 0.6762], ["O", 0.4545, 0.0942, 0.8758], ["N", 0.6939, 0.205, 0.5805], ["N", 0.4988, 0.6705, 0.1829], ["O", 0.8105, 0.5429, 0.994], ["Sc", 0.7956, 0.4457, 0.3612], ["O", 0.0284, 0.5399, 0.089], ["O", 0.1538, 0.5235, 0.4246], ["Sc", 0.568, 0.5579, 0.3197], ["Sc", 0.5462, 0.2326, 0.9583], ["Sr", 0.0855, 0.3426, 0.085], ["O", 0.167, 0.2858, 0.2625], ["O", 0.977, 0.2364, 0.9571], ["Sc", 0.2588, 0.3146, 0.6039], ["Sc", 0.8863, 0.8656, 0.5607], ["O", 0.2365, 0.2169, 0.7417], ["Sc", 0.8712, 0.2207, 0.2802], ["O", 0.2106, 0.6522, 0.1986], ["N", 0.6474, 0.4396, 0.4479], ["Sc", 0.9596, 0.9752, 0.3091], ["O", 0.3196, 0.6342, 0.9597], ["O", 0.5944, 0.092, 0.3837], ["O", 0.1096, 0.3929, 0.6094], ["O", 0.2708, 0.4388, 0.1031], ["Sr", 0.0898, 0.6944, 0.3723], ["Sc", 0.6551, 0.2642, 0.4198], ["O", 0.4235, 0.2918, 0.5381], ["Sr", 0.3976, 0.118, 0.4559], ["O", 0.8521, 0.8054, 0.0343], ["N", 0.3838, 0.8204, 0.3281], ["Sr", 0.0406, 0.368, 0.4265], ["Sr", 0.6266, 0.655, 0.5776], ["Sc", 0.8793, 0.511, 0.1391], ["O", 0.4736, 0.7694, 0.5876], ["Sc", 0.6444, 0.0489, 0.5368], ["Sc", 0.8713, 0.1616, 0.5288], ["N", 0.7074, 0.2445, 0.2607], ["Sr", 0.3157, 0.4686, 0.8313], ["Sr", 0.3497, 0.249, 0.164], ["O", 0.2652, 0.9718, 0.5161], ["O", 0.5068, 0.0506, 0.6122], ["Sc", 0.312, 0.17, 0.8856], ["O", 0.9187, 0.3728, 0.2279], ["Sc", 0.4708, 0.448, 0.5585], ["Sc", 0.245, 0.7805, 0.9254], ["O", 0.2925, 0.0747, 0.2798], ["Sc", 0.344, 0.7436, 0.1808], ["N", 0.9819, 0.1222, 0.3917], ["Sc", 0.1851, 0.5651, 0.0433], ["O", 0.8475, 0.4638, 0.7037], ["N", 0.2218, 0.8583, 0.7845], ["N", 0.6296, 0.9205, 0.1575], ["O", 0.2718, 0.118, 0.0372], ["Sc", 0.944, 0.0992, 0.0281], ["O", 0.0641, 0.9865, 0.0214], ["O", 0.2218, 0.7222, 0.5261], ["Sc", 0.1368, 0.7865, 0.6583], ["O", 0.0118, 0.8984, 0.6598], ["O", 0.8962, 0.5532, 0.4447], ["O", 0.3974, 0.3035, 0.9205], ["N", 0.8359, 0.302, 0.4383], ["Sr", 0.0139, 0.7606, 0.1336], ["O", 0.5946, 0.3819, 0.0157], ["N", 0.9181, 0.8375, 0.3997], ["Sc", 0.6242, 0.3568, 0.1734], ["O", 0.8406, 0.016, 0.9336], ["O", 0.2048, 0.2077, 0.4858], ["Sc", 0.1935, 0.9911, 0.1175], ["O", 0.7957, 0.0005, 0.5815], ["O", 0.0982, 0.7231, 0.9614], ["N", 0.6522, 0.7035, 0.367], ["Sr", 0.5209, 0.226, 0.7044], ["O", 0.1339, 0.4597, 0.9066], ["Sr", 0.7096, 0.4329, 0.8614], ["Sr", 0.9812, 0.5809, 0.8821], ["O", 0.4824, 0.4076, 0.236]]}, "structure_after_r2scan": {"lattice_angstrom": [[12.27, 0.138, 0.08], [0.138, 12.259, 0.236], [0.08, 0.236, 12.128]], "sites_fractional": [["Sc", 0.7243, 0.3821, 0.6004], ["Sc", 0.9105, 0.581, 0.6094], ["Sc", 0.5558, 0.8028, 0.2733], ["Sr", 0.9845, 0.8811, 0.8729], ["O", 0.9554, 0.1709, 0.6695], ["Sr", 0.3898, 0.9022, 0.6722], ["Sr", 0.7067, 0.6805, 0.1], ["Sc", 0.3794, 0.7127, 0.4719], ["N", 0.3174, 0.471, 0.6287], ["Sr", 0.2879, 0.4804, 0.3023], ["Sr", 0.0302, 0.3208, 0.7758], ["Sr", 0.448, 0.5179, 0.0566], ["O", 0.6618, 0.2394, 0.8517], ["Sr", 0.4617, 0.994, 0.0557], ["N", 0.8584, 0.0581, 0.1803], ["O", 0.8676, 0.6412, 0.2281], ["O", 0.4373, 0.5659, 0.426], ["O", 0.7042, 0.4911, 0.2108], ["O", 0.8122, 0.7155, 0.5831], ["Sc", 0.7804, 0.9414, 0.0798], ["Sr", 0.1308, 0.0629, 0.6352], ["Sc", 0.1734, 0.5446, 0.5821], ["N", 0.5911, 0.4427, 0.6765], ["N", 0.1261, 0.9315, 0.2615], ["O", 0.5407, 0.1709, 0.1197], ["Sr", 0.7901, 0.1193, 0.7737], ["Sc", 0.1545, 0.1534, 0.3529], ["Sc", 0.6511, 0.0915, 0.2294], ["O", 0.3002, 0.8725, 0.0598], ["Sc", 0.2681, 0.9351, 0.3583], ["Sc", 0.8218, 0.6971, 0.3765], ["N", 0.0497, 0.6358, 0.6754], ["O", 0.4569, 0.1066, 0.8887], ["N", 0.694, 0.2006, 0.5857], ["N", 0.5005, 0.6755, 0.1747], ["O", 0.812, 0.5443, 0.9875], ["Sc", 0.792, 0.4444, 0.3567], ["O", 0.0275, 0.5432, 0.0899], ["O", 0.1453, 0.5318, 0.421], ["Sc", 0.5659, 0.552, 0.3152], ["Sc", 0.5435, 0.2397, 0.9615], ["Sr", 0.0885, 0.3444, 0.0853], ["O", 0.1663, 0.2905, 0.2699], ["O", 0.9764, 0.2427, 0.9631], ["Sc", 0.2574, 0.3134, 0.6063], ["Sc", 0.8883, 0.8592, 0.5559], ["O", 0.2359, 0.2172, 0.7482], ["Sc", 0.8731, 0.22, 0.2805], ["O", 0.2138, 0.6556, 0.1947], ["N", 0.6424, 0.4344, 0.4426], ["Sc", 0.9662, 0.9769, 0.3072], ["O", 0.3161, 0.6372, 0.954], ["O", 0.5965, 0.0949, 0.3902], ["O", 0.1079, 0.3933, 0.6067], ["O", 0.2703, 0.4428, 0.107], ["Sr", 0.1057, 0.7136, 0.3699], ["Sc", 0.6593, 0.262, 0.4203], ["O", 0.422, 0.2896, 0.5425], ["Sr", 0.4009, 0.1195, 0.4635], ["O", 0.8506, 0.8067, 0.0331], ["N", 0.3841, 0.8168, 0.3248], ["Sr", 0.0375, 0.373, 0.4244], ["Sr", 0.6294, 0.6456, 0.5703], ["Sc", 0.8778, 0.5076, 0.1343], ["O", 0.475, 0.7572, 0.5841], ["Sc", 0.6477, 0.0482, 0.5431], ["Sc", 0.8769, 0.1548, 0.5304], ["N", 0.7099, 0.2425, 0.2589], ["Sr", 0.3135, 0.4749, 0.8287], ["Sr", 0.348, 0.2539, 0.1674], ["O", 0.2713, 0.9705, 0.5162], ["O", 0.511, 0.0436, 0.6228], ["Sc", 0.3123, 0.1799, 0.8935], ["O", 0.9189, 0.3712, 0.227], ["Sc", 0.4698, 0.4438, 0.5551], ["Sc", 0.2421, 0.7848, 0.9239], ["O", 0.3021, 0.0842, 0.2914], ["Sc", 0.3445, 0.7473, 0.1767], ["N", 0.9852, 0.1195, 0.3918], ["Sc", 0.1846, 0.5687, 0.0437], ["O", 0.8464, 0.4553, 0.6994], ["N", 0.2186, 0.8571, 0.7772], ["N", 0.6307, 0.9269, 0.1616], ["O", 0.2639, 0.1268, 0.0449], ["Sc", 0.9432, 0.101, 0.0267], ["O", 0.0633, 0.9871, 0.0131], ["O", 0.2235, 0.7209, 0.5281], ["Sc", 0.1343, 0.7817, 0.6585], ["O", 0.0115, 0.8939, 0.6533], ["O", 0.8821, 0.5449, 0.449], ["O", 0.3928, 0.3114, 0.9276], ["N", 0.8336, 0.2969, 0.4368], ["Sr", 0.0071, 0.7515, 0.1351], ["O", 0.5918, 0.3876, 0.0131], ["N", 0.9226, 0.8313, 0.3926], ["Sc", 0.6219, 0.3553, 0.171], ["O", 0.8394, 0.0204, 0.9374], ["O", 0.2048, 0.205, 0.4943], ["Sc", 0.1894, 0.9904, 0.1089], ["O", 0.801, 0.9967, 0.5771], ["O", 0.0968, 0.7265, 0.9616], ["N", 0.6544, 0.6948, 0.3605], ["Sr", 0.5218, 0.2213, 0.708], ["O", 0.1349, 0.4613, 0.9089], ["Sr", 0.711, 0.4322, 0.8595], ["Sr", 0.9846, 0.5844, 0.882], ["O", 0.4827, 0.4119, 0.2355]]}, "run_times": ["r²SCAN and HSE06 on the channel's crystal in our DFT code (8 atoms): 8 s on 16 vCPUs (Intel Xeon).", "melt, quench and vibrations of the glass with PET-MAD, 6 runs (107 atoms): 1,844 to 2,069 s each on 4 vCPUs (AMD EPYC).", "r²SCAN relaxation of the glass in our DFT code, 6 runs (107 atoms): 149 to 769 s each on 16 vCPUs (AMD EPYC, Intel Xeon).", "levels of the glass in our DFT code, once with HSE06 and twice with dielectric-dependent PBE0, 6 runs (107 atoms): 296 to 974 s each on 16 vCPUs (AMD EPYC, Intel Xeon).", "melt and quench of the insulator on the channel with PET-MAD, 10 runs (285 atoms): 711 to 4,258 s each on 16 vCPUs (AMD EPYC, Intel Xeon).", "r²SCAN relaxation of the stack in our DFT code, 10 runs (381 atoms): 263 to 419 s each on 16 vCPUs (AMD EPYC)."]}